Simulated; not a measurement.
{"formula": "Mn2PaF11", "space_group": "C2/c", "property": "relaxed structure and formation energy", "method": {"name": "r²SCAN+U (U = 1.7 eV on Mn)", "program": "dft", "known_error": "On oxides and halides with a U in our tests, it missed measured formation enthalpies by 0.03 eV per atom and volumes by 1% on average."}, "notes": ["A learned potential took the relaxation's first steps, and DFT finished it. No distortion of lower symmetry was looked for, except any that an order of spins or orbitals brings, so the crystal may be unstable against one.", "The values with spin–orbit coupling rest on a further run, with no atom moved and the spins started along c. All the others leave it out. With Pa to Cm we haven't tested the coupling's effect on the formation energy against measurement, and it can differ much between functionals and between programs.", "The hull is built from a list of measured and predicted phases of these elements, in the same method. Most of those were relaxed by a learned potential and then loosely by DFT, which in a few left the potential's cell as it was.", "The energies of the metals with a U, and of O₂, F₂ and Cl₂, each have a shift that is fitted to measured formation enthalpies.", "In our tests on fluorides of Cr and Co, the method favoured the metal's higher valence by about 0.2 eV per metal atom, which bears on the energy above the hull.", "A label such as F1 counts that element's sites, in the structure's order.", "The formation energy is relative to Mn's fitted energy, tetragonal Pa and F₂'s fitted energy.", "Our list of phases has no other structure of this formula, so none was compared.", "Few compounds of Pa have been made, so a missing competing phase is likelier than usual.", "Protactinium has no stable isotope, so this crystal is radioactive.", "In our tests on five chlorides and bromides, the gap in r²SCAN with a U was up to 1.5 eV too narrow. We have tested no fluoride, whose gap may be several eV too narrow.", "r²SCAN+U can choose the wrong magnetic order, or give one to a crystal that really has none."], "caution": "Some of these results are doubtful; see the notes after them.", "values": {"formation_energy_eV_per_atom": -3.243, "energy_above_hull_meV_per_atom": 76, "band_gap_eV": 2.24, "gap_is_direct": false, "least_direct_gap_eV": 2.35, "density_g_per_cm3": 4.72, "volume_Å3_per_atom": 13.81, "magnetic_order": "antiferromagnetic", "kind_of_order_is_decided_in_this_method": true, "net_moment_μB_per_formula_unit": 0.0, "formation_energy_with_spin_orbit_eV_per_atom": -3.251, "band_gap_with_spin_orbit_eV": 2.21, "dimensions_of_bonding": 3, "is_polar": false, "nearest_neighbours_Å": {"Mn–F": 1.72, "Pa–F": 2.18}, "neighbours": {"Mn": "6 F at 1.72 to 2.10 Å [MnF₆ octahedron, uneven bonds, angles 84 to 97°]", "Pa": "8 F (4 at 2.18, 2 at 2.24 and 2 at 2.25 Å)", "F1": "2 Mn at 1.90 Å (180° apart)", "F2, F3, F4 and F5": "1 Mn at 1.98 to 2.10 Å and 1 Pa at 2.18 to 2.25 Å", "F6": "1 Mn at 1.72 Å"}, "shortest_distances_of_other_pairs_Å": {"Mn–Mn": 3.81}, "lowest_mixture_of_other_formulas": [{"formula": "MnF3", "space_group": "C2/c", "share_of_atoms": 0.571, "formation_energy_eV_per_atom": -2.774, "structure_is_from": "the Materials Project"}, {"formula": "PaF5", "space_group": "I-42d", "share_of_atoms": 0.429, "formation_energy_eV_per_atom": -4.045, "structure_is_from": "our own calculations"}], "energy_above_that_mixture_meV_per_atom": 76}, "structure": {"cell": {"a": 13.517, "b": 8.5, "c": 8.535, "beta": 127.93}, "sites": [["Mn", "8f", 0.2487, 0.0922, 0.1569], ["Pa", "4e", 0, 0.253, 0.25], ["F", "4c", 0.25, 0.25, 0], ["F", "8f", 0.1106, 0.308, 0.5653], ["F", "8f", 0.1127, 0.0459, 0.4139], ["F", "8f", 0.117, 0.1997, 0.1516], ["F", "8f", 0.1159, 0.4669, 0.3101], ["F", "8f", 0.2442, 0.0515, 0.7946]], "relaxed_in": "r²SCAN+U (U = 1.7 eV on Mn)", "before_relaxation": {"source": "a calculated one from the Alexandria database", "space_group": "C2/c", "cell": {"a": 13.623, "b": 8.618, "c": 8.705, "beta": 127.86}, "sites": [["Mn", "8f", 0.2476, 0.0918, 0.1567], ["Pa", "4e", 0, 0.2547, 0.25], ["F", "4c", 0.25, 0.25, 0], ["F", "8f", 0.1088, 0.3132, 0.557], ["F", "8f", 0.1117, 0.0515, 0.4125], ["F", "8f", 0.1163, 0.1995, 0.1496], ["F", "8f", 0.1158, 0.4688, 0.3063], ["F", "8f", 0.2399, 0.0542, 0.7913]]}}, "notes_on_the_results": {"notes": ["Through its 6 F, Mn shares corners with 1 Mn (Mn–F–Mn 180°) and 4 Pa. Through its 8 F, Pa shares corners with 8 Mn.", "The relaxed crystal is itself among the listed phases, one from Alexandria.", "Occupations of the d shells' natural orbitals, out of 1 for each spin, with U = 1.7 eV on Mn: Mn, majority 0.99 × 3, 0.98, 0.37 and minority 0.21, 0.11, 0.09, 0.08, 0.04.", "The electrons with a U may settle in several states, and this is the lowest that a search found in this cell.", "The band gap is indirect, from the zone-boundary point k = (1, 0, 0) to Γ. The least direct gap lies at the zone-boundary point k = (1, 0, 0). Here k is in the reciprocal axes of the conventional cell."]}, "run_times": {"relaxation_and_ground_state": ["The learned potential PET-OMat, first guess at the structure, which DFT may not use (28 atoms): 9 s on 4 vCPUs (Intel Xeon).", "r²SCAN+U single point, 12 runs (spin-polarised): from 22 s (28 atoms, 3×3×3 k-mesh) to 47 s (56 atoms, 18 k-points, light settings) on 16 vCPUs (Intel Xeon), summing to 6.7 min.", "r²SCAN+U single point, 2 runs (28 atoms, 16 k-points, spin-polarised, light settings): 38 s to 2.0 min each on 4 vCPUs (Intel Xeon).", "r²SCAN+U search for the lowest filling of the orbitals, 2 runs (28 atoms, 2×2×2 k-mesh, spin-polarised, light settings): 29 s to 2.0 min each on 4 vCPUs (Intel Xeon).", "r²SCAN+U relaxation, 3 runs (28 atoms, spin-polarised): from 3.5 min (105 k-points, 2 steps) to 8.3 min (105 k-points, 4 steps) on 16 vCPUs (Intel Xeon), summing to 17 min.", "r²SCAN+U single point with band energies, 3 runs (28 atoms, spin-polarised): from 47 s (16 k-points, bands at 11 k-points) to 2.5 min (105 k-points, bands at 18 k-points) on 16 vCPUs, summing to 5.2 min.", "r²SCAN+U+SOC single point with band energies (28 atoms, 16 k-points, bands at 11 k-points): 5.6 min on 16 vCPUs (Intel Xeon).", "Together these used 9.5 vCPU-hours."]}}